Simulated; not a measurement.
{"formula": "Na3Ca2PaSe6", "space_group": "C2/m", "property": "spin–orbit splittings at the band edges", "method": {"name": "r²SCAN with spin–orbit coupling", "program": "dft", "known_error": "In our tests on 11 semiconductors with no atom heavier than tellurium, r²SCAN's split-off energies were typically 5% under the measured ones (in Carrier and Wei, arXiv:cond-mat/0403409), while its gaps are usually too narrow, and its spin splittings have had only one test against measurement (Sakano et al., arXiv:1205.3005)."}, "notes": ["The bands, and so the gap, were made self-consistent with spin–orbit coupling, with no atom moved.", "The crystal has an inversion, which with time reversal keeps every level twofold, so no band's spins are split.", "Coordinates of k are in the reciprocal axes of the conventional cell.", "The remaining notes are on the crystal's structure and ground state.", "Few compounds of Pa have been made, so a missing competing phase is likelier than usual.", "The gap in r²SCAN+rVV10 is typically 20 to 30% too narrow, by our tests.", "With spin–orbit coupling a gap in r²SCAN+rVV10 is usually too narrow, so it needn't be nearer the real one than the gap without."], "values": {"r²SCAN_gap_without_the_coupling_eV": 1.99, "r²SCAN_gap_with_the_coupling_eV": 1.85, "valence_top_at": "near k = (0.25, 0.29, −0.12)", "conduction_bottom_at": "zone-boundary point k = (0, 0, 0.5)", "valence_spin_splitting_meV": 0, "valence_spin_splitting_coefficient_α_eV_Å": 0, "conduction_spin_splitting_meV": 0, "conduction_spin_splitting_coefficient_α_eV_Å": 0}, "structure": {"cell": {"a": 7.218, "b": 12.5, "c": 7.239, "beta": 109.48}, "sites": [["Na", "2a", 0, 0, 0], ["Na", "4g", 0, 0.3301, 0], ["Ca", "4h", 0, 0.1665, 0.5], ["Pa", "2d", 0, 0.5, 0.5], ["Se", "4i", 0.2613, 0, 0.7323], ["Se", "8j", 0.2368, 0.3413, 0.7346]], "relaxed_in": "r²SCAN+rVV10", "starting_structure": "a calculated one from the Alexandria database"}, "ground_state": {"method": "r²SCAN+rVV10", "program": "dft", "energy_above_hull_meV_per_atom": 0, "magnetic_order": "none"}, "notes_on_the_results": {"notes": ["Without the coupling, neither edge is a threefold level that lies clear of the other bands, so no split-off energy is given."]}, "run_times": {"this_property": ["r²SCAN single point, 2 runs (12 atoms): 8 s (32 k-points) and 16 s (5×5×5 k-mesh) on 4 vCPUs (Intel Xeon).", "r²SCAN single point with band energies, 2 runs (12 atoms, 32 k-points): 10 s (bands at 64 k-points) and 13 s (bands at 80 k-points) on 16 vCPUs (Intel Xeon).", "r²SCAN single point with band energies (12 atoms, 32 k-points, bands at 34 k-points): 18 s on 4 vCPUs (Intel Xeon).", "r²SCAN+SOC single point with band energies (12 atoms, 32 k-points, with a search for the band edges over many further k-points): 14 s on 16 vCPUs (AMD EPYC).", "Together these used 13 vCPU-minutes."]}}